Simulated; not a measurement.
{"formula": "Ti3Co", "space_group": "Pnma", "property": "electric field gradients and quadrupole couplings", "method": {"name": "r²SCAN", "program": "dft", "known_error": "In our tests on 74 crystals, none a known magnet or with a U, 83 quadrupole couplings lay typically 10% from the measured ones, but small ones can be far off, and in four salts with nearly degenerate d orbitals Fe's Mössbauer splittings were mostly 1.6 to 3 times too large."}, "notes": ["The gradients are for atoms at rest. Vzz is the tensor's principal value of largest size. A coupling is the size of eQVzz/h, for the isotope's tabulated quadrupole moment Q (Stone, IAEA, INDC(NDS)-0833, 2021). A site's number counts its element's sites in the structure's order.", "The gradients are those of the magnetic state, whose order, uneven filling of the orbitals or slight distortion can give a site a gradient or an asymmetry that the structure's symmetry forbids. Where it makes a site's atoms differ, the largest is given. An NQR line leaves out the hyperfine field of that order, which would split it.", "The remaining notes are on the crystal's structure and ground state.", "r²SCAN puts the magnetic metals Cr, Fe and Co too low in energy beside many of their compounds, so one that has been made can seem unstable, most of all where that element is among its competing phases."], "caution": "Some of these results are doubtful; see the notes after them.", "values": {"sites": {"Ti1": {"Vzz_1e21_V_per_m2": 3.91, "asymmetry": 0.49, "isotope": "49Ti", "quadrupole_coupling_size_MHz": 23.4, "highest_NQR_line_MHz": 4.88}, "Ti2": {"Vzz_1e21_V_per_m2": 2.3, "asymmetry": 0.24, "isotope": "49Ti", "quadrupole_coupling_size_MHz": 13.7, "highest_NQR_line_MHz": 2.93}, "Co": {"Vzz_1e21_V_per_m2": 8.82, "asymmetry": 0.01, "Vzz_axis": "at 54° to its shortest bond (to Ti)", "isotope": "59Co", "quadrupole_coupling_size_MHz": 89.5, "highest_NQR_line_MHz": 19.2}}}, "structure": {"cell": {"a": 5.337, "b": 8.56, "c": 5.389}, "sites": [["Ti", "4c", 0.0207, 0.25, 0.1593], ["Ti", "8d", 0.2096, 0.0516, 0.6409], ["Co", "4c", 0.3941, 0.25, 0.8931]], "relaxed_in": "r²SCAN", "starting_structure": "a calculated one, made by putting other elements into a structure from the Materials Project or the Crystallography Open Database and relaxing it with the learned potential PET-OMat"}, "ground_state": {"method": "r²SCAN", "program": "dft", "energy_above_hull_meV_per_atom": 96, "magnetic_order": "ferromagnetic", "kind_of_order_is_decided_in_this_method": false}, "notes_on_the_results": {"notes": ["Among the atoms of Co, Vzz lies along 2 different directions.", "By Löwdin's projections, Co's d orbitals hold 7.91 electrons, and dxy + dx²−y² − (dxz + dyz)/2 − dz² is +0.03, with z along the axis of Vzz. These counts move charge from anions to cations, so they compare only between sites with like neighbours, and to about 0.03 electron. A positive imbalance makes Vzz more positive, but uneven p orbitals, which aren't counted, often outweigh it.", "At Ti1 and Ti2, a coarser mesh of k-points may change the gradient by up to a quarter, or by 0.04 × 10²¹ V/m² where it is small.", "The remaining notes are on the crystal's structure and ground state.", "Another structure of this formula, one built by analogy in space group Cmcm, lies 29 meV per atom below the crystal.", "The magnetic order is undecided, since the lowest states are too close to rank with confidence. DFT often gives a metal weak moments that the real one lacks, so this one's may not be real."]}, "run_times": {"this_property": ["r²SCAN single point with electric field gradients, 2 runs (16 atoms, spin-polarised): 79 s (392 k-points) and 2.2 min (720 k-points) on 16 vCPUs (Intel Xeon).", "r²SCAN single point (16 atoms, 448 k-points, spin-polarised): 2.5 min on 16 vCPUs (Intel Xeon).", "Together these used 98 vCPU-minutes."]}}